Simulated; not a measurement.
{"formula": "CdSe", "space_group": "Pm-3n", "property": "electric field gradients and quadrupole couplings", "method": {"name": "r²SCAN+rVV10", "program": "dft", "known_error": "In our tests on 74 crystals, 83 quadrupole couplings of various elements lay typically 10% from the measured ones, and within 25% four times in five, though small ones can be far off."}, "notes": ["The gradients are for atoms at rest. Vzz is the tensor's principal value of largest size.", "The remaining notes are on the crystal's structure and ground state.", "The gap in r²SCAN+rVV10 is typically 20 to 30% too narrow, by our tests."], "caution": "The crystal's structure or ground state is in some doubt; see the notes after the results.", "structure": {"cell": {"a": 7.514}, "sites": [["Cd", "6c", 0.25, 0, 0.5], ["Se", "6d", 0.25, 0.5, 0]], "relaxed_in": "r²SCAN+rVV10", "starting_structure": "a calculated one from the Alexandria database"}, "values": {"sites": {"Cd": {"Vzz_1e21_V_per_m2": -6.72, "asymmetry": 0.0, "Vzz_axis": "along ⟨100⟩"}, "Se": {"Vzz_1e21_V_per_m2": 1.86, "asymmetry": 0.0}}}, "ground_state": {"method": "r²SCAN+rVV10", "program": "dft", "energy_above_hull_meV_per_atom": 139, "magnetic_order": "none"}, "notes_on_the_results": {"notes": ["Among the atoms of Cd, Vzz lies along 3 different directions.", "The remaining notes are on the crystal's structure and ground state.", "The crystal lies 139 meV per atom above another structure of this formula, a measured one (COD 9016056) in space group P6_3mc."]}, "run_times": {"this_property": ["r²SCAN+rVV10 single point with electric field gradients (12 atoms, 5×5×5 k-mesh): 18 s on 4 vCPUs (AMD EPYC)."]}}